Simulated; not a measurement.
{"formula": "V2MoSiO6", "space_group": "P1", "property": "infrared spectrum", "method": {"name": "r²SCAN+U (U = 1 eV on V and 2.7 eV on Mo), from the harmonic vibrations at Γ and the Born charges, with those charges from Berry phases, and with the electronic permittivity in HSE06", "program": "our DFT code", "known_error": "In our tests of r²SCAN on 200 measured infrared and Raman lines of 41 crystals, half of the frequencies were within 1.6% and nine in ten within 7%, soft ones worst, but no intensity was compared with a measurement; none of those tests was on a magnet."}, "notes": ["In our tests HSE06's electronic permittivity was 5% below the measured one in MnO, and 7 to 25% below PBEsol+U's in four oxides.", "By symmetry, the optical modes are 27A, seen in both Raman and infrared spectra.", "Only a few kinds of bond are examined in naming a mode's motion, so it may also stretch others.", "The lines are at their harmonic, transverse frequencies. Stability away from Γ wasn't calculated. Intensities are areas, averaged over directions and for a mole of the formula as it's written. A relative one has the largest as 100. Only the main shares of the kinetic energy are given.", "The remaining notes are on the crystal's structure and ground state.", "In r²SCAN+U, our DFT code puts Mo₂O₃, of which our lists have no measured sample, 0.2 eV per Mo below a mixture of Mo and MoO₂, with the metal at its fitted energy. VASP, whose U acts on other orbitals, puts it 0.1 eV above. So the energy of a reaction in which trivalent Mo changes its valence is unsure by a few tenths of an eV per Mo, which can bear on the energy above the hull.", "The gap in r²SCAN+U may be too narrow, but a U on Mo or W can also open a gap in a crystal that is really a metal.", "r²SCAN+U can choose the wrong magnetic order, or give one to a crystal that really has none."], "caution": "Some of these results are doubtful; see the notes after them.", "structure": {"cell": {"a": 4.942, "b": 4.96, "c": 5.446, "alpha": 90.57, "beta": 116.69, "gamma": 118.88}, "sites": [["V", "1a", 0, 0, 0], ["V", "1a", 0.0035, 0.5105, 0.5127], ["Mo", "1a", 0.3901, 0.6945, 0.0889], ["Si", "1a", 0.3893, 0.1927, 0.5858], ["O", "1a", 0.2149, 0.3947, 0.3304], ["O", "1a", 0.2258, 0.286, 0.7771], ["O", "1a", 0.4897, 0.9409, 0.7787], ["O", "1a", 0.5035, 0.1057, 0.3319], ["O", "1a", 0.8311, 0.5415, 0.7751], ["O", "1a", 0.9332, 0.8231, 0.3318]], "relaxed_in": "r²SCAN+U (U = 1 eV on V and 2.7 eV on Mo)", "starting_structure": "a calculated one from the Alexandria database"}, "values": {"infrared_active_lines": 27, "strongest_line_cm-1": 564, "its_intensity_km_per_mol": 1176, "total_intensity_km_per_mol": 8725, "highest_polar_longitudinal_frequency_cm-1": 778, "lines": [{"frequency_cm-1": 212, "symmetry": "A", "relative_intensity": 0, "raman_active": true, "kinetic_energy": "V 45%, Mo 41%"}, {"frequency_cm-1": 226, "symmetry": "A", "relative_intensity": 0, "raman_active": true, "kinetic_energy": "Mo 53%, V 40%"}, {"frequency_cm-1": 238, "symmetry": "A", "relative_intensity": 3, "raman_active": true, "kinetic_energy": "V 45%, Mo 42%"}, {"frequency_cm-1": 263, "symmetry": "A", "relative_intensity": 3, "raman_active": true, "kinetic_energy": "V 65%, Mo 16%"}, {"frequency_cm-1": 277, "symmetry": "A", "relative_intensity": 3, "raman_active": true, "kinetic_energy": "V 84%"}, {"frequency_cm-1": 281, "symmetry": "A", "relative_intensity": 2, "raman_active": true, "kinetic_energy": "V 71%"}, {"frequency_cm-1": 325, "symmetry": "A", "relative_intensity": 2, "raman_active": true, "kinetic_energy": "O 89%"}, {"frequency_cm-1": 346, "symmetry": "A", "relative_intensity": 14, "raman_active": true, "kinetic_energy": "O 89%"}, {"frequency_cm-1": 364, "symmetry": "A", "relative_intensity": 22, "raman_active": true, "kinetic_energy": "O 75%, V 17%"}, {"frequency_cm-1": 387, "symmetry": "A", "relative_intensity": 27, "raman_active": true, "kinetic_energy": "O 65%, V 23%"}, {"frequency_cm-1": 412, "symmetry": "A", "relative_intensity": 23, "raman_active": true, "kinetic_energy": "O 80%"}, {"frequency_cm-1": 427, "symmetry": "A", "relative_intensity": 54, "raman_active": true, "kinetic_energy": "O 60%, Si 31%", "motion": "stretches Si–O"}, {"frequency_cm-1": 440, "symmetry": "A", "relative_intensity": 14, "raman_active": true, "kinetic_energy": "O 53%, Si 23%, V 20%"}, {"frequency_cm-1": 447, "symmetry": "A", "relative_intensity": 14, "raman_active": true, "kinetic_energy": "O 84%"}, {"frequency_cm-1": 450, "symmetry": "A", "relative_intensity": 34, "raman_active": true, "kinetic_energy": "O 63%, Si 19%"}, {"frequency_cm-1": 465, "symmetry": "A", "relative_intensity": 27, "raman_active": true, "kinetic_energy": "O 81%"}, {"frequency_cm-1": 501, "symmetry": "A", "relative_intensity": 43, "raman_active": true, "kinetic_energy": "O 89%"}, {"frequency_cm-1": 550, "symmetry": "A", "relative_intensity": 93, "raman_active": true, "kinetic_energy": "O 54%, Si 39%"}, {"frequency_cm-1": 552, "symmetry": "A", "relative_intensity": 56, "raman_active": true, "kinetic_energy": "O 66%, Si 30%"}, {"frequency_cm-1": 564, "symmetry": "A", "relative_intensity": 100, "raman_active": true, "kinetic_energy": "O 58%, Si 35%"}, {"frequency_cm-1": 597, "symmetry": "A", "relative_intensity": 9, "raman_active": true, "kinetic_energy": "O 96%"}, {"frequency_cm-1": 612, "symmetry": "A", "relative_intensity": 62, "raman_active": true, "kinetic_energy": "O 87%"}, {"frequency_cm-1": 616, "symmetry": "A", "relative_intensity": 98, "raman_active": true, "kinetic_energy": "O 86%"}, {"frequency_cm-1": 643, "symmetry": "A", "relative_intensity": 26, "raman_active": true, "kinetic_energy": "O 95%"}, {"frequency_cm-1": 663, "symmetry": "A", "relative_intensity": 2, "raman_active": true, "kinetic_energy": "O 96%"}, {"frequency_cm-1": 674, "symmetry": "A", "relative_intensity": 6, "raman_active": true, "kinetic_energy": "O 95%", "motion": "stretches Si–O"}, {"frequency_cm-1": 747, "symmetry": "A", "relative_intensity": 3, "raman_active": true, "kinetic_energy": "O 98%", "motion": "stretches Si–O"}]}, "ground_state": {"method": "r²SCAN+U", "program": "our DFT code", "energy_above_hull_meV_per_atom": 107, "magnetic_order": "ferrimagnetic"}, "notes_on_the_results": {"notes": ["The second strongest line, at 616 cm⁻¹, is 98% as strong as the strongest, so a small error could make them change places.", "The Born charges, as means over directions and each element's atoms, are 2.44 for V, 3.71 for Mo, 4.21 for Si and −2.13 for O. A line's dipole needn't follow from the mean Born charges, since their principal values run from 0.74 to 4.24 for V and from −3.35 to −1.12 for O.", "The remaining notes are on the crystal's structure and ground state.", "The lowest calculated mixture of competing phases rests on the fitted energy of Mo, with which that metal's compounds are usually off by 0.1 eV for each of its atoms, and seldom by over 0.3. Alloys and other metal-rich compounds of Mo are left out in r²SCAN+U, and one of them might lower the mixture."]}, "run_times": {"this_property": ["Our DFT code, r²SCAN+U finite-difference Γ-point phonons with their ground state (10 atoms, 448 k-points, spin-polarised): 26 min on 16 vCPUs (Intel Xeon).", "Our DFT code, r²SCAN+U single point with Berry-phase polarisation, 61 runs (10 atoms, 448 k-points, spin-polarised): 15 to 94 s each on 16 vCPUs, summing to 37 min.", "Our DFT code, HSE06 single point (10 atoms, 100 k-points, spin-polarised): 5.2 min on 16 vCPUs (Intel Xeon).", "Our DFT code, HSE06 DFPT permittivity and Born charges with their ground state (10 atoms, 100 k-points, further k-points of its own for the field's response, spin-polarised): 4.2 min on 16 vCPUs (AMD EPYC).", "Together these used 19 vCPU-hours."]}}